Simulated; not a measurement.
{"fragment": "B", "formula": "B", "face": "Rh(100)", "about": "Part of a network of reactions for the thermal atomic layer deposition of Rh on itself. The slab was cut from the crystal at rev-vdW-DF2's lattice (a = 3.811 Å), and is 7.6 Å thick, with its lowest 60% of atoms held. In rev-vdW-DF2 its surface energy is 14% above that of the lowest face that was tried, (111). In rev-vdW-DF2's tests of this slab with Cl, CO and an adatom, a finer k-mesh than the energies' moved an energy of adsorption by up to 0.01 eV (0.6%), a wider cell (where the site was the same) by 0.007 eV (0.4%), and more held layers by 0.02 eV (1.1%), where the percentages are of those energies' mean size.", "method": "Plane-wave PAW DFT. rev-vdW-DF2 made the structures and vibrations, from starts that learned potentials proposed, and r²SCAN+rVV10, optB88-vdW and RPBE are single points on those structures. optB88-vdW is close kin to rev-vdW-DF2, so their agreement shows little, and RPBE has no dispersion, so it binds large fragments too weakly. A star marks what is adsorbed. Each fragment is alone in its cell on a clean face, where a film that grows is crowded and rough. Energies are electronic, with no zero-point energy unless they say so. The slab is Rh80, with its lowest 48 atoms held, in a cell of 1.16 nm² by 20 Å, with a dipole correction. Its k-mesh is 2×2 shifted for structures and 3×3 for energies, which are extrapolated from a Gaussian smearing of 0.2 eV. Each energy had a search for lower electronic states. rev-vdW-DF2's also tested for a magnet, and the other methods have spin only where it found one. Free molecules and solids were relaxed in rev-vdW-DF2 too, in cells and meshes of their own, and each method has one cutoff for them and the slab. Atoms count as bonded within 1.22 times the sum of their covalent radii plus 0.1 Å, and hollows of different stacking aren't told apart. Wavenumbers are with the slab held still, so by the reduced mass the stretch of a bond to one of its atoms is too low, by up to about half where that atom is much the lighter.", "search": "The learned potential PET-MAD relaxed 32 starts, which were made by docking it at random sites. Another learned potential relaxed 48 more starts. DFT relaxed 1 of the proposed structures.", "known_errors": ["Against 9 binding energies of H, O and small molecules on Ru, Rh and Ir, derived from measurements, the mean absolute error was 0.33 eV (29% of the mean size) in rev-vdW-DF2, 0.49 (43%) in r²SCAN+rVV10, 0.33 (29%) in optB88-vdW and 0.29 (25%) in RPBE. In rev-vdW-DF2, all of them were too strong. RPBE's error is mostly that of NH₃ and two alkanes, which it binds too weakly or not at all. In rev-vdW-DF2, 7 differences between them of over 0.2 eV (0.61 on average) were 25% off, and 100% had the right sign. So rev-vdW-DF2 missed our pass mark (0.2 eV and 25%, with differences under 50% off and 85% right in sign). Trends between faces are barely tested. No measured case had a halogen, a precursor or a large ligand, or was on Mo or a compound.", "No measured case had B, Si, P, a bare cluster or a C–C scission, and the error in an energy of formation grows with each atom.", "A random 75 early fragments were searched again, about three times as hard and from another seed. In rev-vdW-DF2 that found a state over 0.1 eV lower (3% of a mean formation energy) in 6 of them, by at most 0.8 eV. The larger ones among them had had about 50 to 65 starts on PET-MAD, where later ones have 112."], "formation_energy_eV": {"reaction": "BH3(g) → B* + 1.5 H2(g)", "rev-vdW-DF2": -2.31, "r²SCAN+rVV10": -2.52, "optB88-vdW": -2.1, "RPBE": -2.02, "range": "0.50 eV, 22% of their mean size (0.42 eV without RPBE)", "signs": "agree"}, "in_rev-vdW-DF2": {"bonded": "B to 5 Rh", "bonds_to_the_slab_Å": {"B1–Rh(s)": [2.04, 2.04, 2.04, 2.04, 2.27]}, "bader_charge_e": 0.17, "work_function_eV": {"clean": 5.37, "with_it": 5.45}, "d_band_centre_of_the_bonded_atoms_when_clean_eV": -1.82, "largest_move_of_a_slab_atom_Å": 0.14, "wavenumbers_cm-1": "300 567 569", "structure_Å": "B1 0.00 0.00 0.45; Rh(s) 0.00 0.00 -1.83; Rh(s) 1.42 -1.42 0.09; Rh(s) 1.42 1.42 0.09; Rh(s) -1.42 -1.42 0.09; Rh(s) -1.42 1.42 0.09"}, "run_times": ["a search for a fragment's poses with the learned potential PET-MAD (81 atoms): 60 s on 16 vCPUs (AMD EPYC).", "relaxations with a learned potential, and not DFT (81 atoms): 4 s on one shared H100.", "rev-vdW-DF2 relaxation of a slab, 2 runs (80 to 81 atoms): 65 to 67 s each on 16 vCPUs (AMD EPYC, Intel Xeon).", "rev-vdW-DF2 single point on a slab, with a search for lower electronic states, 3 runs (80 to 81 atoms): 51 to 515 s each on 16 vCPUs (AMD EPYC, Intel Xeon).", "r²SCAN+rVV10 single point on a slab, with a search for lower electronic states, 2 runs (80 to 81 atoms): 155 to 428 s each on 16 vCPUs (AMD EPYC, Intel Xeon).", "optB88-vdW single point on a slab, with a search for lower electronic states, 2 runs (80 to 81 atoms): 55 to 98 s each on 16 vCPUs (AMD EPYC).", "RPBE single point on a slab, with a search for lower electronic states, 2 runs (80 to 81 atoms): 32 to 78 s each on 16 vCPUs (AMD EPYC, Intel Xeon).", "rev-vdW-DF2 force constants of an adsorbate by finite differences in the DFT code (81 atoms): 109 s on 16 vCPUs (AMD EPYC)."]}